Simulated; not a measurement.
{"what": "The passage of one Fe atom through graphene with a six-atom hole (one ring) whose 6 rim atoms each carry one F.", "series": ["Metals through graphene with a six-atom hole (one ring) whose 6 rim atoms each carry one F (the metal changes)", "Fe through openings in graphene (the opening changes)"], "method": "Plane-wave PAW DFT in our DFT code, with a smooth cutoff about 570 eV, Gaussian smearing of 0.05 eV, a dipole correction and a search for lower electronic states at each minimum and top. Structures, and every value that names no other method, are from r²SCAN+rVV10 on a shifted 2×2 k-mesh, at its own lattice constant. The values of HSE06+rVV10, rev-vdW-DF2, RPBE are single points at those structures, and not their own minima or saddles. HSE06's rVV10 has our DFT code's own fitted damping. RPBE has no dispersion. Each value under energies includes the change that r²SCAN+rVV10 gave on a shifted 4×4 k-mesh. The periodic cell is neutral, with one guest, and the sheet free-standing, with no substrate, metal film or field. Energies are static, with no zero-point or thermal terms, and with collinear spin and no spin–orbit coupling.", "search": "The learned potential PET-MAD-S 1.6 proposed the structures: it dropped the atom on up to ten spots of each face (or of one, where they're alike) and put it at 16 random places in the sheet, all within 2.3 Å of the defect's middle, and relaxed 2 ways through, of which 2 had their minima relaxed in DFT. The minima and tops given here were then relaxed in r²SCAN+rVV10, with every atom free and the cell fixed, the tops by a climbing elastic band. The atom was also dropped into the widest channel in r²SCAN+rVV10 itself. The path is the lowest over all those hops, which may be joined through copies by symmetry. Hops that looked far lower than the highest weren't climbed. No path was tried on which the atom stays behind in place of one of the sheet's, so a lower route may exist.", "lab_check": "The barriers are unchecked, as we found no measured one for a metal's passage through a known opening. Against related measurements, mostly on supported sheets or bulk crystals, r²SCAN+rVV10 missed two of our marks. Taking a top under the free atom's energy plus 0.3 eV as passable, it gave 4 of 5 reported outcomes (3 of them inferred with DFT's help), but not the only one that was blocked, Au at bilayer silica. For K on graphene it gave a binding 46% (0.46 eV) stronger, and a height just over 7% lower, than those on graphite, against marks of 25% and 7%. It met our marks on 6 bond lengths in graphene's holes (1.2% off on average; 4 are EXAFS fits of N-doped carbon powders) and on adatoms' sites and magnetism (5 of 6 right, but not Co's site).", "known_errors": "The search can miss a lower path or minimum. A second one, with other random starts and twice the effort, moved 5 of 58 random cases' barriers by over 0.1 eV: one down by 0.4 eV (53%), and four up by 8 to 14%. Another learned potential led DFT to a barrier over 0.1 eV lower in 2 of 27 (by 4 to 5%), and to such a deeper minimum in 1 of 28 (by 7% of its binding). Cells about twice as large moved 10 barriers by 0.05 eV on average (1.5% of their mean, but 45% of the smallest), and their binding energies by up to 7%, though the cases that depend most on the k-mesh weren't among them. In 4 cases VASP, on the same structures, differed by up to 0.02 eV in the barrier (at most 8%) and up to 0.13 eV in the binding energy (29% of that one).", "definitions": "A minimum counts if the guest has pulled none of the sheet's atoms from its place and lies within 3.1 Å of the defect's axis, or else only where no other was found. A landing is the lowest such one that an atom dropped from that side relaxed into, which can lie within the sheet, or at which the proposed paths stopped at over 0.5 Å from the middle on that side, if the way from there has the same top. A barrier is the path's top over that landing, so it leaves out the energy to get away again afterwards. The binding energy is the free atom's and the empty sheet's, less that of the deepest minimum that counts, which needn't lie on the path. A height is over the sheet's middle plane, as that lies about the atom. The solid metal is bcc Fe.", "empty_sheet": {"cell": "C66F6", "unstrained_lattice_constant_A": 2.455, "faces_are_alike": true, "widest_straight_channel_radius_to_the_nuclei_A": 1.74, "buckling_A": 0.48, "cell_moment_muB": {"r²SCAN+rVV10": 0.0, "HSE06+rVV10": 0.0, "rev-vdW-DF2": 0.0, "RPBE": 0.0}, "work_function_of_the_upper_face_eV": 4.32, "about": "This is the lowest form that was found from starts near the plain cut. One whose atoms have hopped to other sites could be lower.", "largest_move_as_the_opening_relaxed_A": 0.26}, "free_atom_moment_muB": {"r²SCAN+rVV10": 4.0, "HSE06+rVV10": 4.0, "rev-vdW-DF2": 4.0, "RPBE": 4.0}, "outcome": "A trap lies on the path, out of which the atom has to climb about 4.5 eV in r²SCAN+rVV10, more than the barrier from above. In r²SCAN+rVV10 the cell's moment is 4 μB at the upper landing and 2 at the top, so the barrier assumes that the spin changes freely on the way.", "energies": {"barrier_from_above_eV": {"r²SCAN+rVV10": 0.74, "HSE06+rVV10": 0.97, "rev-vdW-DF2": 0.46, "RPBE": 0.65}, "binding_energy_eV": {"r²SCAN+rVV10": 1.0, "HSE06+rVV10": 0.45, "rev-vdW-DF2": 0.8, "RPBE": 0.25}, "top_over_the_free_atom_eV": {"r²SCAN+rVV10": -0.25, "HSE06+rVV10": 0.52, "rev-vdW-DF2": -0.34, "RPBE": 0.41}, "deepest_minimum_over_the_solid_metal_eV": {"r²SCAN+rVV10": 3.89}, "top_over_the_solid_metal_eV": {"r²SCAN+rVV10": 4.63}, "deepest_minimum_over_an_adatom_on_the_perfect_sheet_eV": {"r²SCAN+rVV10": -0.34, "HSE06+rVV10": -0.31, "rev-vdW-DF2": -0.26, "RPBE": -0.27}, "top_over_an_adatom_on_the_perfect_sheet_eV": {"r²SCAN+rVV10": 0.41, "HSE06+rVV10": 0.66, "rev-vdW-DF2": 0.2, "RPBE": 0.39}}, "agreement": {"barrier_from_above": "The 4 functionals span 0.51 eV (69% of r²SCAN+rVV10's value), and agree on the sign.", "binding_energy": "The 4 functionals span 0.75 eV (75% of r²SCAN+rVV10's value), and agree on the sign.", "top_over_the_free_atom": "The 4 functionals span 0.86 eV (344% of r²SCAN+rVV10's value), and differ in sign."}, "landing_from_above": {"height_A": 1.9, "nearest_neighbours_A": {"C": [2.02]}, "guest_hirshfeld_moment_muB": 3.95, "guest_bader_charge_e": 0.47, "largest_move_of_a_sheet_atom_A": 0.22, "cell_moment_muB": {"r²SCAN+rVV10": 4.0, "HSE06+rVV10": 4.0, "rev-vdW-DF2": 3.93, "RPBE": 3.97}, "work_function_of_the_upper_face_eV": 4.11}, "top_of_the_path": {"height_A": 1.23, "nearest_neighbours_A": {"C": [1.88], "F": [1.91, 1.91]}, "guest_hirshfeld_moment_muB": 2.34, "guest_bader_charge_e": 0.93, "largest_move_of_a_sheet_atom_A": 0.75, "cell_moment_muB": {"r²SCAN+rVV10": 2.0, "HSE06+rVV10": 2.0, "rev-vdW-DF2": 2.0, "RPBE": 2.0}, "work_function_of_the_upper_face_eV": 3.74, "energy_of_bending_the_sheet_alone_eV": 1.99}, "lower_minimum_with_an_atom_of_the_sheet_out_of_its_place": {"under_the_deepest_that_counts_eV": 3.73, "height_A": 0.0, "from_the_axis_A": 1.21, "nearest_neighbours_A": {"F": [1.73, 1.73], "C": [1.92, 1.92]}, "sheet_bonds_opened": ["C–F from 1.33 to 2.56 Å", "C–F from 1.33 to 2.56 Å"]}, "path": {"about": "From above to below, in r²SCAN+rVV10, without the finer mesh. Energies count from the landing from above, and the images' include the smearing's entropy.", "steps": [{"minimum_eV": 0.0, "height_A": 1.9, "nearest_neighbours_A": {"C": [2.02]}}, {"hop": "climbed", "top_eV": 0.74, "images_height_A": [1.9, 1.23, 0.32, -0.02, -0.39, -0.44, -0.36, 0.0], "images_eV": [0.0, 0.74, -1.02, -3.71, -2.12, -1.94, -2.41, -3.73], "images_cell_moment_muB": [4.0, 2.0, 2.0, 2.0, 2.0, 2.0, 2.0, 2.0], "its_dips_relaxed": [{"minimum_eV": -3.73, "height_A": -0.0, "nearest_neighbours_A": {"F": [1.73, 1.73], "C": [1.92, 1.92]}}]}, {"minimum_eV": -3.73, "height_A": 0.0, "nearest_neighbours_A": {"F": [1.73, 1.73], "C": [1.92, 1.92]}}, {"hop": "a copy of another by symmetry", "top_eV": 0.74, "images_height_A": [-0.0, 0.36, 0.44, 0.39, 0.02, -0.32, -1.23, -1.9], "images_eV": [-3.73, -2.41, -1.94, -2.12, -3.71, -1.02, 0.74, 0.0], "images_cell_moment_muB": [2.0, 2.0, 2.0, 2.0, 2.0, 2.0, 2.0, 4.0], "its_dips_relaxed": [{"minimum_eV": -3.73, "height_A": 0.0, "nearest_neighbours_A": {"F": [1.73, 1.73], "C": [1.92, 1.92]}}]}, {"minimum_eV": 0.0, "height_A": -1.9, "nearest_neighbours_A": {"C": [2.02]}}], "crosses_this_far_from_the_axis_A": 1.2, "higher_paths_tops_eV": [0.76, 0.94]}, "structures": {"about": "Cartesian positions in Å, from r²SCAN+rVV10, of the guest and of 24 of the sheet's atoms about its way.", "cell": [[14.728, 0.0, 0.0], [-7.364, 12.755, 0.0], [0.0, 0.0, 14.0]], "empty": ["C -1.23 3.56 0.01", "C 0.00 2.94 0.24", "C 2.47 -2.84 0.01", "C 2.54 -1.47 0.24", "C 2.54 1.47 -0.24", "C 3.69 0.72 -0.01", "C 1.23 3.56 0.01", "C 2.47 2.84 -0.01", "C 3.69 -0.72 0.01", "C -3.69 0.72 -0.01", "C -2.47 -2.84 0.01", "C -1.23 -3.56 -0.01", "C -3.69 -0.72 0.01", "C -2.54 -1.47 0.24", "C -2.54 1.47 -0.24", "C -2.47 2.84 -0.01", "C 0.00 -2.94 -0.24", "C 1.23 -3.56 -0.01", "F -1.50 -0.87 0.82", "F -1.50 0.87 -0.82", "F 0.00 1.74 0.82", "F 1.50 0.87 -0.82", "F 1.50 -0.87 0.82", "F 0.00 -1.74 -0.82"], "landing_from_above": ["Fe 2.07 1.19 1.93", "C -1.23 3.56 0.00", "C -0.01 2.95 0.25", "C 2.47 -2.84 0.00", "C 2.55 -1.48 0.25", "C 2.48 1.43 -0.03", "C 3.70 0.70 0.12", "C 1.23 3.57 0.08", "C 2.46 2.85 0.12", "C 3.70 -0.72 0.08", "C -3.69 0.72 -0.04", "C -2.47 -2.84 -0.02", "C -1.23 -3.56 -0.04", "C -3.69 -0.72 -0.02", "C -2.54 -1.47 0.21", "C -2.55 1.47 -0.27", "C -2.47 2.84 -0.04", "C 0.00 -2.94 -0.27", "C 1.22 -3.56 -0.04", "F -1.50 -0.86 0.79", "F -1.50 0.87 -0.85", "F -0.02 1.72 0.81", "F 1.56 0.90 -0.89", "F 1.48 -0.87 0.81", "F 0.01 -1.74 -0.85"], "top_of_the_path": ["Fe 1.13 0.65 1.57", "C -1.24 3.60 0.00", "C -0.05 3.06 0.42", "C 2.50 -2.88 0.00", "C 2.62 -1.58 0.42", "C 2.46 1.42 0.50", "C 3.70 0.69 0.37", "C 1.23 3.59 0.26", "C 2.45 2.86 0.37", "C 3.72 -0.73 0.26", "C -3.68 0.72 0.01", "C -2.46 -2.84 0.05", "C -1.22 -3.55 0.01", "C -3.69 -0.71 0.05", "C -2.56 -1.48 0.34", "C -2.52 1.47 -0.15", "C -2.47 2.86 -0.04", "C 0.01 -2.92 -0.15", "C 1.24 -3.57 -0.04", "F -1.57 -0.91 1.05", "F -1.40 0.85 -0.55", "F -0.23 1.96 1.27", "F 1.43 0.82 -0.57", "F 1.58 -1.18 1.27", "F 0.03 -1.64 -0.55"]}, "run_times": ["relaxation with r²SCAN+rVV10 in our DFT code (2 atoms): 4 s on 8 vCPUs (AMD EPYC).", "starting structures, relaxed by the learned potential PET-MAD-S 1.6 (72 atoms): 56 s on 4 vCPUs (AMD EPYC).", "r²SCAN+rVV10 relaxations in our DFT code, with searches for lower electronic states, 19 runs (72 to 73 atoms): 156 to 2,570 s each on 16 vCPUs (AMD EPYC, Intel Xeon).", "a search for resting places and paths, by the learned potential PET-MAD-S 1.6 (73 atoms): 611 s on 8 vCPUs (Intel Xeon).", "r²SCAN+rVV10 climbing elastic band in our DFT code, with a search for lower electronic states at its top, 3 runs (73 atoms): 2,456 to 3,190 s each on 16 vCPUs (AMD EPYC).", "single points in our DFT code, with searches for lower electronic states, by r²SCAN+rVV10, rev-vdW-DF2, RPBE, 4 runs (1 to 73 atoms): 338 to 673 s each on 16 vCPUs (AMD EPYC, Intel Xeon).", "HSE06+rVV10 single point in our DFT code, started from r²SCAN+rVV10's, with searches for lower electronic states, 3 runs (72 to 73 atoms): 44 to 46 s each on one H100.", "single points in our DFT code, with searches for lower electronic states, by r²SCAN+rVV10 (72 atoms): 97 s on 16 vCPUs (AMD EPYC).", "HSE06+rVV10 single point in our DFT code, started from r²SCAN+rVV10's, with searches for lower electronic states (1 atoms): 14 s on one H200.", "r²SCAN+rVV10 relaxation of the solid metal in our DFT code (1 atoms): 21 s on 8 vCPUs (AMD EPYC)."]}